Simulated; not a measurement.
{"material": "amorphous Zr₀.₇La₀.₃O₁.₁₃N₀.₄₈ on 4H-SiC", "family": "amorphous insulators on GaN and silicon carbide", "design": {"channel": "4H-SiC", "host": "Zr", "guest": "La", "share": 0.3, "nitrogen": 0.3}, "what": "one cell of amorphous Zr₀.₇La₀.₃O₁.₁₃N₀.₄₈", "formula": "La11Zr26N17O43", "method": "Quenched from the melt with the learned potential PET-MAD, which also gave the vibrations, and relaxed with its cell in r²SCAN (our DFT code). The gap with vibrations is from one snapshot, so its difference from the gap at rest is noisy. A gap is at Γ. It passes over one filled level for every 20 anions, and up to as many empty ones that are spread over fewer than ten atoms. The optical permittivity is from r²SCAN in VASP.", "check_against_measurements": {"summary": "Barriers for holes were compared with 18 photoemission values from three groups, mostly of simple oxides on GaN. A change of insulator within one group's values was 0.63 eV off, against 1.03 eV for predicting no change, but among the metal oxides alone it was hardly better than predicting no change. Barriers for electrons failed the same check (1.6 eV off, no better than no change), and oxynitrides, the interface's own dipole and the other properties are unchecked.", "properties": {"barrier for holes": {"bar": "missed, with an error in a change of 0.63 eV, where 0.5 was allowed and predicting no change gives 1.03", "least_change_taken_as_resolved": "0.65 eV"}}, "failed": {"barrier for electrons": "an error in a change of 1.63 eV, against a bar of 0.50 and 1.60 for predicting no change"}}, "known_limit": "Against 12 measured cases on GaN and SiC, ten of this method's conduction edges were within about 0.8 eV, as often high as low. MgO's was about 3 eV too low, and that of an oxide of Al and Ti 1.5 eV too high. So a change in the barrier for electrons between insulators was no better than predicting none.", "caveats": ["By our own rule, a cell is partly crystallised if its cations' strongest Bragg peak is over half a perfect crystal's. Glassy ones have 0.15 to 0.4 of it, and some lie between.", "The hybrid's gaps of these glasses can miss those of real films by about 2 eV either way. Silica's is 9.9 eV against a measured 8.9 (Afanas'ev and Stesmans, 2000), and MgO's barriers on GaN are 2.3 eV for holes and 0.1 for electrons, against a measured 1.2 and 2.8 (Supardan and colleagues, 2019)."], "quench_ps": 14.1, "partly_crystallised": false, "density_g_cm3": 5.438, "optical_permittivity_zz": 5.079, "gap_ev": {"r2scan": 3.046, "hse06": 3.839, "dielectric_dependent_pbe0": 4.171, "dielectric_dependent_pbe0_with_vibrations": 3.967}, "cations": {"La": {"anions_around": 6.818, "median_bond_angstrom": 2.526}, "Zr": {"anions_around": 5.577, "median_bond_angstrom": 2.125}}, "largest_force_left_ev_angstrom": 0.048, "structure_from_learned_potential": {"lattice_angstrom": [[11.4, 0.0, 0.0], [0.0, 11.4, 0.0], [0.0, 0.0, 11.4]], "sites_fractional": [["O", 0.1274, 0.1933, 0.1062], ["La", 0.3682, 0.6759, 0.6898], ["La", 0.0943, 0.1461, 0.5056], ["La", 0.6752, 0.8749, 0.119], ["O", 0.4827, 0.0939, 0.2921], ["O", 0.8753, 0.264, 0.729], ["O", 0.7443, 0.4369, 0.5731], ["Zr", 0.6864, 0.5376, 0.9915], ["O", 0.3066, 0.5195, 0.8316], ["Zr", 0.5242, 0.3843, 0.1576], ["N", 0.4771, 0.929, 0.1156], ["Zr", 0.9164, 0.3877, 0.5979], ["La", 0.4132, 0.2409, 0.4109], ["O", 0.8034, 0.1651, 0.2366], ["O", 0.5346, 0.6755, 0.5358], ["N", 0.7654, 0.7394, 0.5571], ["O", 0.7419, 0.6298, 0.7918], ["Zr", 0.643, 0.8786, 0.5225], ["N", 0.801, 0.9815, 0.5007], ["O", 0.2749, 0.8448, 0.6135], ["O", 0.909, 0.6498, 0.2083], ["La", 0.6611, 0.828, 0.8322], ["O", 0.708, 0.5812, 0.3761], ["Zr", 0.1817, 0.4151, 0.7393], ["O", 0.9624, 0.4832, 0.4491], ["Zr", 0.8178, 0.7247, 0.3573], ["Zr", 0.861, 0.0309, 0.3358], ["N", 0.9841, 0.4997, 0.742], ["N", 0.1076, 0.339, 0.8855], ["Zr", 0.9459, 0.1934, 0.1366], ["O", 0.4606, 0.1373, 0.9354], ["O", 0.4481, 0.5417, 0.2297], ["O", 0.6394, 0.6995, 0.0213], ["N", 0.0322, 0.671, 0.99], ["Zr", 0.4381, 0.1161, 0.1215], ["Zr", 0.2067, 0.6216, 0.9528], ["O", 0.1001, 0.3405, 0.5895], ["O", 0.9785, 0.3618, 0.1855], ["N", 0.8486, 0.8754, 0.2445], ["Zr", 0.1494, 0.0116, 0.1901], ["O", 0.2702, 0.9785, 0.3167], ["O", 0.0799, 0.0542, 0.7951], ["O", 0.8641, 0.2132, 0.9782], ["Zr", 0.1949, 0.3417, 0.181], ["Zr", 0.9859, 0.531, 0.1036], ["Zr", 0.4447, 0.9133, 0.3089], ["Zr", 0.9262, 0.6453, 0.8347], ["O", 0.5758, 0.3499, 0.3268], ["N", 0.5467, 0.4193, 0.9672], ["La", 0.4186, 0.0324, 0.6538], ["O", 0.2038, 0.3497, 0.3599], ["O", 0.3224, 0.2975, 0.7587], ["O", 0.2062, 0.7388, 0.8151], ["O", 0.2906, 0.9683, 0.829], ["O", 0.4662, 0.8019, 0.8463], ["Zr", 0.9121, 0.8523, 0.5832], ["Zr", 0.3678, 0.8748, 0.9774], ["Zr", 0.6776, 0.5896, 0.6188], ["N", 0.6234, 0.9613, 0.6796], ["N", 0.1787, 0.5084, 0.1116], ["O", 0.974, 0.7629, 0.4432], ["O", 0.5933, 0.2153, 0.1087], ["N", 0.3031, 0.7258, 0.0554], ["La", 0.2251, 0.1586, 0.9006], ["Zr", 0.9636, 0.8116, 0.1132], ["Zr", 0.4738, 0.3916, 0.8074], ["Zr", 0.1362, 0.4843, 0.4549], ["O", 0.9966, 0.0007, 0.0681], ["N", 0.8669, 0.498, 0.9667], ["O", 0.5292, 0.5248, 0.7118], ["O", 0.5317, 0.1843, 0.557], ["N", 0.9621, 0.8183, 0.755], ["N", 0.3753, 0.7455, 0.3326], ["O", 0.1144, 0.838, 0.2056], ["O", 0.6936, 0.4668, 0.1523], ["N", 0.3624, 0.2845, 0.1656], ["Zr", 0.2971, 0.6347, 0.2116], ["La", 0.7134, 0.1645, 0.6165], ["La", 0.9051, 0.0101, 0.8844], ["Zr", 0.6279, 0.187, 0.9389], ["N", 0.6239, 0.8053, 0.3253], ["O", 0.072, 0.9448, 0.5686], ["O", 0.6955, 0.0254, 0.9357], ["O", 0.4774, 0.9369, 0.4822], ["N", 0.0274, 0.089, 0.3045], ["O", 0.1718, 0.6147, 0.3452], ["Zr", 0.9352, 0.3545, 0.8704], ["La", 0.7737, 0.3848, 0.3361], ["O", 0.2834, 0.1344, 0.5354], ["La", 0.1795, 0.817, 0.4235], ["O", 0.2281, 0.5407, 0.5954], ["Zr", 0.5362, 0.6539, 0.3575], ["Zr", 0.1486, 0.8918, 0.7364], ["O", 0.8408, 0.834, 0.9808], ["O", 0.607, 0.2681, 0.7822], ["O", 0.2768, 0.0277, 0.0599], ["O", 0.8721, 0.2479, 0.4854]]}, "structure_after_r2scan": {"lattice_angstrom": [[11.669, 0.064, -0.069], [0.064, 10.922, -0.195], [-0.069, -0.195, 11.566]], "sites_fractional": [["O", 0.1345, 0.1967, 0.1114], ["La", 0.3672, 0.6789, 0.6837], ["La", 0.1198, 0.1397, 0.4867], ["La", 0.6679, 0.8917, 0.1162], ["O", 0.475, 0.0959, 0.3006], ["O", 0.8728, 0.2556, 0.7299], ["O", 0.7468, 0.424, 0.5665], ["Zr", 0.6927, 0.5369, 0.9922], ["O", 0.3134, 0.5173, 0.8243], ["Zr", 0.5278, 0.3901, 0.1569], ["N", 0.4711, 0.9247, 0.1161], ["Zr", 0.9166, 0.381, 0.6032], ["La", 0.4178, 0.2629, 0.4126], ["O", 0.8091, 0.1816, 0.2325], ["O", 0.5498, 0.6678, 0.5327], ["N", 0.7536, 0.745, 0.63], ["O", 0.7276, 0.6078, 0.816], ["Zr", 0.6402, 0.8613, 0.5335], ["N", 0.7973, 0.9307, 0.4731], ["O", 0.259, 0.8334, 0.6042], ["O", 0.9094, 0.6601, 0.2014], ["La", 0.6605, 0.8302, 0.8266], ["O", 0.7246, 0.6006, 0.3718], ["Zr", 0.1921, 0.4038, 0.7313], ["O", 0.9582, 0.4591, 0.4481], ["Zr", 0.8174, 0.7546, 0.3395], ["Zr", 0.8628, 0.0606, 0.3506], ["N", 0.9595, 0.5028, 0.7343], ["N", 0.1139, 0.3605, 0.8783], ["Zr", 0.9546, 0.1951, 0.1395], ["O", 0.4482, 0.1294, 0.9443], ["O", 0.4574, 0.5614, 0.1984], ["O", 0.6447, 0.7036, 0.0292], ["N", 0.0355, 0.6735, 0.984], ["Zr", 0.4309, 0.1123, 0.1315], ["Zr", 0.2039, 0.6185, 0.9471], ["O", 0.0949, 0.3292, 0.5918], ["O", 0.9894, 0.3704, 0.1927], ["N", 0.8431, 0.8969, 0.2282], ["Zr", 0.1528, 0.0049, 0.1899], ["O", 0.2596, 0.9815, 0.3246], ["O", 0.0798, 0.0598, 0.8002], ["O", 0.8956, 0.2147, 0.976], ["Zr", 0.1984, 0.3479, 0.1915], ["Zr", 0.9921, 0.5353, 0.1032], ["Zr", 0.448, 0.9081, 0.3258], ["Zr", 0.9165, 0.66, 0.8426], ["O", 0.5654, 0.4052, 0.3355], ["N", 0.5534, 0.4084, 0.967], ["La", 0.4279, 0.0599, 0.6624], ["O", 0.2003, 0.3336, 0.3699], ["O", 0.3239, 0.2827, 0.7589], ["O", 0.2182, 0.7479, 0.8208], ["O", 0.2927, 0.9776, 0.8198], ["O", 0.4693, 0.8021, 0.838], ["Zr", 0.9108, 0.833, 0.5846], ["Zr", 0.3669, 0.8731, 0.968], ["Zr", 0.6759, 0.5774, 0.6362], ["N", 0.63, 0.9763, 0.6779], ["N", 0.1831, 0.5114, 0.107], ["O", 0.9631, 0.7348, 0.4473], ["O", 0.5845, 0.2067, 0.1164], ["N", 0.3014, 0.7276, 0.0496], ["La", 0.2212, 0.1599, 0.9097], ["Zr", 0.9583, 0.8213, 0.1046], ["Zr", 0.4666, 0.3944, 0.8119], ["Zr", 0.1276, 0.4782, 0.4558], ["O", 0.0042, 0.9997, 0.0601], ["N", 0.8721, 0.4972, 0.9722], ["O", 0.5248, 0.5179, 0.7092], ["O", 0.5366, 0.2026, 0.5491], ["N", 0.9782, 0.8176, 0.7556], ["N", 0.3757, 0.7365, 0.3424], ["O", 0.1094, 0.8288, 0.2042], ["O", 0.6973, 0.4584, 0.1511], ["N", 0.3656, 0.2959, 0.1792], ["Zr", 0.3008, 0.6397, 0.2019], ["La", 0.7089, 0.1691, 0.6181], ["La", 0.9059, 0.0158, 0.8769], ["Zr", 0.6059, 0.1875, 0.9416], ["N", 0.6146, 0.8095, 0.324], ["O", 0.059, 0.9456, 0.5648], ["O", 0.6982, 0.0319, 0.9388], ["O", 0.4761, 0.9327, 0.4962], ["N", 0.0251, 0.091, 0.2959], ["O", 0.1762, 0.5958, 0.3406], ["Zr", 0.9417, 0.3589, 0.8669], ["La", 0.7772, 0.3963, 0.3362], ["O", 0.2999, 0.1467, 0.5343], ["La", 0.1733, 0.8066, 0.4196], ["O", 0.2225, 0.5351, 0.5952], ["Zr", 0.5449, 0.6382, 0.35], ["Zr", 0.1474, 0.895, 0.732], ["O", 0.8441, 0.8225, 0.9623], ["O", 0.5796, 0.2492, 0.7794], ["O", 0.2736, 0.0218, 0.0606], ["O", 0.8631, 0.2068, 0.4761]]}, "run_times": ["r²SCAN and HSE06 on the channel's crystal in our DFT code (8 atoms): 8 s on 16 vCPUs (Intel Xeon).", "melt, quench and vibrations of the glass with PET-MAD, 6 runs (97 atoms): 1,765 to 2,330 s each on 4 vCPUs (AMD EPYC).", "r²SCAN relaxation of the glass in our DFT code, 6 runs (97 atoms): 179 to 598 s each on 16 vCPUs (AMD EPYC).", "levels of the glass in our DFT code, once with HSE06 and twice with dielectric-dependent PBE0, 6 runs (97 atoms): 242 to 508 s each on 16 vCPUs (AMD EPYC, Intel Xeon).", "melt and quench of the insulator on the channel with PET-MAD, 10 runs (275 atoms): 954 to 1,276 s each on 16 vCPUs (AMD EPYC).", "r²SCAN relaxation of the stack in our DFT code, 10 runs (371 atoms): 289 to 751 s each on 16 vCPUs (Intel Xeon)."]}